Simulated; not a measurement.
{"material": "amorphous Fe₅₆Co₁₉B₁₅W₁₀", "nominal_atomic_percent": {"B": 15.0, "Co": 19.0, "Fe": 56.0, "W": 10.0}, "how_its_cells_were_made": "The learned potential PET-OMat-S 1.0 cooled 4 melts of about 100 atoms (starting temperature 3400 to 4000 K) at 93 to 110 K/ps, with its pressure corrected to DFT's, to 45% of their starting temperature, and then to 300 K in a few ps. VASP, in r²SCAN at one k-point, with collinear spin from a ferromagnetic start, then relaxed each glass's atoms and volume at 0 K. So fast a quench leaves more disorder than a real glass has, and the composition may really crystallise or unmix.", "cell": "Number 4 of 4. One cell's values scatter about the glass's.", "atoms_in_the_cell": {"B": 15, "Co": 19, "Fe": 56, "W": 10}, "structure": {"method": "A learned potential's quench, relaxed in r²SCAN by VASP.", "cubic_cell_side_angstrom": 10.358, "positions_angstrom": {"B": [[8.2, 2.18, 3.85], [1.1, 6.5, 7.27], [0.36, 6.23, 1.0], [9.42, 7.22, 3.79], [6.48, 2.51, 7.72], [0.22, 2.77, 1.81], [8.02, 7.74, 0.98], [5.26, 9.56, 8.8], [9.78, 5.47, 3.82], [5.45, 8.32, 2.82], [1.73, 3.96, 9.43], [4.02, 10.23, 5.07], [4.09, 6.17, 4.38], [2.74, 0.95, 9.5], [8.67, 6.21, 6.48]], "Co": [[3.64, 6.7, 10.27], [7.61, 8.0, 2.98], [6.95, 2.82, 5.58], [5.76, 7.19, 4.68], [6.04, 9.49, 4.52], [9.62, 7.5, 10.09], [6.38, 9.96, 1.75], [2.87, 7.19, 7.97], [6.63, 3.54, 3.31], [7.26, 4.29, 1.08], [2.91, 4.63, 4.84], [3.11, 9.38, 8.95], [2.03, 9.05, 2.5], [9.03, 3.78, 2.86], [4.78, 1.11, 8.27], [5.95, 4.66, 8.06], [1.24, 2.27, 0.1], [4.75, 0.42, 0.1], [6.05, 7.22, 1.09]], "Fe": [[8.05, 4.28, 7.02], [9.74, 5.58, 8.14], [6.2, 5.8, 2.89], [4.19, 8.73, 1.03], [8.28, 0.57, 5.28], [4.49, 8.91, 6.74], [0.87, 9.81, 10.28], [7.02, 8.78, 9.88], [9.1, 9.79, 8.94], [4.43, 3.25, 6.86], [3.83, 6.72, 2.34], [0.9, 4.12, 3.5], [9.36, 3.0, 5.45], [8.79, 6.02, 1.93], [0.07, 3.2, 8.0], [4.3, 5.96, 6.61], [2.3, 6.79, 5.57], [7.99, 3.41, 9.33], [9.62, 9.49, 6.73], [7.97, 5.56, 4.66], [8.01, 8.15, 5.33], [3.49, 2.75, 0.07], [6.4, 1.24, 3.73], [7.99, 1.98, 1.6], [2.74, 0.52, 1.23], [2.52, 2.51, 8.2], [6.99, 0.89, 9.7], [6.66, 6.52, 6.72], [8.45, 7.67, 7.91], [0.38, 0.96, 5.97], [5.64, 0.97, 6.11], [0.89, 0.64, 8.2], [5.03, 4.94, 0.7], [2.17, 0.51, 4.12], [0.36, 0.54, 1.9], [4.31, 0.05, 2.93], [1.31, 5.98, 9.38], [1.78, 7.72, 0.63], [10.25, 1.78, 3.69], [2.06, 4.7, 7.31], [5.51, 4.64, 5.07], [5.66, 2.97, 9.68], [3.6, 8.33, 4.16], [10.22, 7.33, 5.86], [4.08, 4.34, 2.89], [3.11, 0.93, 6.57], [4.23, 2.24, 4.49], [0.71, 8.26, 8.35], [10.01, 8.24, 1.93], [9.91, 4.27, 0.31], [2.32, 2.44, 2.61], [3.73, 4.77, 8.95], [9.5, 1.57, 10.04], [0.18, 5.01, 5.79], [8.43, 10.31, 3.09], [8.69, 9.84, 0.84]], "W": [[5.37, 7.28, 8.73], [7.58, 6.05, 9.66], [1.92, 9.18, 6.21], [1.76, 2.76, 5.58], [8.51, 1.52, 7.54], [6.95, 9.57, 7.33], [2.14, 4.82, 1.17], [0.05, 9.3, 4.23], [5.15, 2.2, 1.81], [1.23, 6.63, 3.22]]}}, "density": {"method": "The volume that VASP's r²SCAN gave after the learned potential's quench.", "known_error": "Against 31 measured amorphous metals it was 3% high on average, and its root-mean-square error in a change was 9%.", "g_per_cm3": 9.34}}